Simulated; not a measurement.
{"material": "amorphous SiO₂/largely crystalline HfO₂ with an oxide layer of 75% Tc and 25% B", "family": "dipole layers between amorphous silica and largely crystalline hafnia", "design": {"dopant": "B", "codopant": "Tc", "share": 75}, "added_cations_1e14_per_cm2": {"B": 1.81, "Tc": 5.44}, "method": "Learned potentials made this structure. NEP89 quenched the two films, and PET-MAD relaxed them, and then, with every mass set to 25 u, melted the middle of the stack at 5000 K, held it at 3200 K for 4.5 ps, cooled it to 1400 K in 9 ps and then to 100 K, and relaxed it. r²SCAN at 500 eV (PAW, Γ point, dipole correction) then relaxed it for up to 12 steps, towards 0.12 eV/Å. Atoms tagged 0 stayed where the potentials put them, and those tagged 2 moved as one body. The undoped stacks' and crystalline oxides' values were calculated beforehand in the DFT code, with the same PAW files. A threshold shift is the vacuum step of a blank, which is the same stack with a layer of HfO₂, less this stack's. In trials with Tc alone, no chain of bonds joined the silica to the hafnia in 8 of 11 cells. The shift of such a cell is that of two separate faces with the oxide between them, and not of a bonded gate stack.", "check_against_measurements": "This method missed its check: for six elements, differences between mean shifts were 0.32 V off, where 0.25 was allowed and predicting no change gives 0.44. That supports a large change's direction, and not its size. The other quantities are unchecked. No measured shift was compared for B. No measured shift was compared for Tc.", "limits": "There is no silicon channel, gate metal or fixed charge, and the layer was put at the interface by hand. The potentials have no explicit long-range electrostatics. PET-MAD's energies favour large dipoles more than r²SCAN's do, so it probably exaggerates differences between layers. The slab's free faces can set its gap. The melt's height is fixed by an assumed volume for each oxide, which the added thickness mostly repeats.", "note": "This is one small glass. Its step scatters from glass to glass by 0.6 to 1.2 V, depending on the layer, so only the mean of many is a prediction. A state's shares are as the DFT code divides it among the atoms, and another division would give other shares.", "zero_of_the_shifts": "The blank only adds HfO₂ to HfO₂, which should shift nothing, yet its vacuum step lies 0.26 ± 0.05 V from that of the stack with no layer, for an unknown cause. So the zero of these shifts is unsure by about that much, and those from the blank were mostly more negative than the measured ones.", "r2SCAN": {"vacuum_step_hafnia_less_silica_eV": -2.211, "slab_gap_eV": 1.005, "highest_filled_state_shares": {"Si": 0.0, "O": 0.94, "Hf": 0.05, "Tc": 0.01, "B": 0.0}, "lowest_empty_state_shares": {"Si": 0.0, "O": 0.45, "Hf": 0.04, "Tc": 0.51, "B": 0.0}, "threshold_shift_V": 0.37, "largest_force_left_eV_per_angstrom": 0.107, "dopants": {"B": {"effective_coordination_number": 2.94, "oxygen_bond_angstrom": 1.378, "share_of_its_oxygens_on_Si": 0.0, "share_of_its_oxygens_on_Hf": 0.83}, "Tc": {"effective_coordination_number": 4.17, "oxygen_bond_angstrom": 1.735, "share_of_its_oxygens_on_Si": 0.0, "share_of_its_oxygens_on_Hf": 0.5}}, "Si_O_Si_bridges": 48, "oxygens_on_one_Si": 0, "O_O_bonds": 0}, "structure_from_the_learned_potentials": {"cell_angstrom": [10.5, 10.5, 32.0], "elements": "Si O O O O Si Si O O O Si O Si O O Si Si O Si Si O O O O O O O Si O O Si O O O O O O O Si O Si Si O O Si O Si O O O O Si O O O O Si O O O Si O O Si O O Si O O Si Si Si O O O O Hf O O Hf Hf O O O O O Hf O O O O O Hf O O O Hf O O O O O O Hf O O Hf Hf Hf O O O O O Hf O O Hf Hf Hf O O Hf O O Hf O O O O Hf Hf O O Hf O Hf O Hf Hf O Hf Hf O O O O Tc O O Tc B O O B Tc O O Tc O O O O O O O O O Tc O O O Tc O O O", "tags": "11111010010010001101010101001101001111001001101010010010000111100101101111211121121112111212112221221111212212122111111222222121212211222212222211111111111111111111111111111111", "positions_angstrom": [[8.434, 2.88, 12.751], [6.806, 7.878, 12.395], [2.88, 5.861, 12.472], [8.576, 9.662, 12.883], [8.608, 4.379, 13.315], [1.683, 9.349, 6.155], [9.224, 6.771, 9.872], [3.358, 4.165, 8.751], [4.925, 0.256, 5.913], [8.751, 8.064, 10.732], [9.61, 0.079, 6.34], [5.833, 0.377, 8.38], [3.251, 1.934, 11.683], [0.012, 7.313, 9.032], [5.95, 8.423, 5.584], [5.747, 9.278, 8.65], [8.078, 1.832, 10.209], [2.272, 3.141, 12.161], [7.364, 8.308, 6.428], [6.01, 1.377, 12.219], [2.105, 6.207, 7.999], [0.535, 4.97, 12.91], [8.967, 1.576, 6.162], [8.472, 3.104, 11.131], [4.511, 8.769, 7.704], [3.613, 6.574, 10.108], [7.072, 8.589, 8.011], [4.584, 9.181, 6.11], [9.062, 0.637, 10.737], [2.822, 0.395, 11.977], [1.116, 0.447, 8.46], [4.638, 2.178, 12.445], [8.209, 4.13, 6.852], [3.106, 8.949, 5.432], [9.18, 6.999, 13.163], [3.133, 6.847, 18.165], [5.628, 8.976, 10.214], [5.762, 10.308, 12.517], [8.014, 2.541, 7.084], [8.266, 6.064, 8.752], [8.385, 8.153, 12.33], [0.682, 6.831, 7.627], [0.907, 7.991, 6.549], [0.459, 10.114, 12.361], [5.646, 8.848, 11.842], [1.533, 2.036, 8.445], [9.538, 0.321, 12.281], [8.243, 2.182, 8.656], [1.576, 4.984, 10.414], [2.145, 10.183, 7.467], [6.48, 2.259, 6.676], [1.707, 9.867, 11.402], [10.131, 0.107, 7.897], [10.202, 5.732, 6.971], [7.054, 2.148, 13.191], [7.892, 6.78, 6.258], [8.597, 5.654, 7.202], [3.987, 2.076, 7.485], [8.492, 9.428, 6.02], [9.437, 5.629, 10.996], [1.832, 4.698, 12.008], [2.011, 8.277, 11.409], [6.56, 1.473, 10.683], [5.31, 1.259, 7.117], [0.48, 10.253, 5.461], [3.524, 1.973, 10.096], [3.064, 2.584, 8.684], [1.315, 10.325, 9.914], [4.339, 8.052, 12.293], [2.675, 5.5, 9.318], [3.21, 7.184, 11.582], [9.549, 5.511, 12.613], [4.194, 5.249, 16.467], [5.197, 8.288, 20.992], [1.856, 9.242, 24.754], [0.85, 2.002, 17.761], [4.73, 5.394, 18.589], [8.136, 8.023, 16.186], [8.854, 9.242, 24.752], [1.534, 1.66, 22.418], [1.954, 6.805, 22.449], [3.606, 8.915, 26.567], [3.911, 10.4, 22.978], [3.642, 5.319, 22.893], [2.455, 8.289, 20.745], [1.851, 1.269, 24.552], [0.041, 4.353, 21.22], [8.227, 3.763, 21.089], [5.873, 1.471, 18.346], [5.355, 3.99, 24.753], [9.349, 6.319, 20.733], [8.856, 3.993, 24.756], [6.914, 9.507, 21.169], [7.368, 1.082, 20.789], [3.604, 1.222, 26.507], [0.104, 6.475, 26.517], [3.606, 10.354, 25.036], [4.97, 0.15, 20.868], [7.105, 6.473, 26.512], [1.856, 3.993, 24.751], [0.071, 0.198, 22.982], [7.192, 2.714, 22.916], [10.266, 2.842, 22.624], [5.406, 1.569, 22.401], [0.108, 3.664, 26.566], [5.412, 3.048, 20.958], [5.355, 7.769, 26.143], [0.104, 10.356, 25.037], [9.114, 7.301, 22.519], [7.104, 3.664, 26.568], [7.111, 7.724, 22.407], [0.104, 8.917, 26.566], [8.853, 1.27, 24.556], [8.582, 2.272, 18.377], [5.348, 6.63, 22.344], [0.45, 8.143, 22.353], [0.042, 5.593, 22.905], [6.918, 2.808, 19.597], [8.876, 1.314, 22.3], [8.854, 7.77, 26.143], [8.856, 6.521, 24.558], [3.606, 6.473, 26.515], [5.354, 2.518, 26.142], [5.352, 1.268, 24.556], [0.104, 1.223, 26.509], [3.461, 4.036, 21.104], [7.103, 8.915, 26.567], [7.6, 5.416, 16.03], [5.353, 6.516, 24.559], [3.518, 2.425, 22.525], [8.855, 2.518, 26.142], [1.854, 7.77, 26.146], [0.971, 7.94, 16.847], [6.976, 0.059, 22.947], [0.105, 5.108, 25.043], [5.356, 9.24, 24.75], [3.606, 5.107, 25.041], [7.106, 1.222, 26.513], [0.342, 9.643, 20.72], [7.106, 5.105, 25.041], [1.854, 6.521, 24.562], [1.855, 2.518, 26.138], [7.106, 10.356, 25.039], [3.605, 3.664, 26.566], [10.134, 0.999, 20.705], [6.936, 9.403, 19.034], [3.15, 7.553, 15.3], [3.679, 9.358, 21.476], [9.742, 10.13, 16.898], [9.819, 3.767, 16.386], [5.774, 10.25, 17.998], [7.442, 3.895, 22.255], [6.137, 10.002, 16.388], [3.705, 7.916, 22.817], [9.484, 7.022, 19.534], [2.845, 6.384, 16.472], [1.623, 3.074, 20.973], [1.789, 5.508, 20.992], [0.831, 9.622, 17.184], [6.459, 4.408, 18.573], [10.116, 8.164, 19.411], [8.875, 9.188, 21.451], [4.816, 5.733, 20.629], [1.473, 5.461, 16.151], [9.556, 1.734, 13.095], [1.289, 10.006, 18.849], [1.854, 10.414, 16.11], [3.561, 3.98, 19.121], [7.653, 6.706, 17.083], [7.017, 5.108, 22.77], [10.392, 4.276, 19.116], [8.827, 6.412, 18.434], [10.066, 3.066, 17.882], [4.22, 9.682, 18.262], [2.168, 0.098, 21.279], [6.062, 7.046, 17.694]]}, "structure_after_r2SCAN": {"cell_angstrom": [10.5, 10.5, 32.0], "elements": "Si O O O O Si Si O O O Si O Si O O Si Si O Si Si O O O O O O O Si O O Si O O O O O O O Si O Si Si O O Si O Si O O O O Si O O O O Si O O O Si O O Si O O Si O O Si Si Si O O O O Hf O O Hf Hf O O O O O Hf O O O O O Hf O O O Hf O O O O O O Hf O O Hf Hf Hf O O O O O Hf O O Hf Hf Hf O O Hf O O Hf O O O O Hf Hf O O Hf O Hf O Hf Hf O Hf Hf O O O O Tc O O Tc B O O B Tc O O Tc O O O O O O O O O Tc O O O Tc O O O", "tags": "11111010010010001101010101001101001111001001101010010010000111100101101111211121121112111212112221221111212212122111111222222121212211222212222211111111111111111111111111111111", "positions_angstrom": [[8.427, 2.882, 12.739], [6.813, 7.883, 12.404], [2.852, 5.877, 12.479], [8.582, 9.666, 12.884], [8.58, 4.384, 13.302], [1.683, 9.349, 6.155], [9.22, 6.776, 9.866], [3.358, 4.165, 8.751], [4.925, 0.256, 5.913], [8.75, 8.069, 10.73], [9.61, 0.079, 6.34], [5.833, 0.377, 8.38], [3.253, 1.944, 11.682], [0.012, 7.313, 9.032], [5.95, 8.423, 5.584], [5.747, 9.278, 8.65], [8.079, 1.827, 10.204], [2.279, 3.156, 12.157], [7.364, 8.308, 6.428], [6.009, 1.372, 12.213], [2.105, 6.207, 7.999], [0.513, 4.952, 12.898], [8.967, 1.576, 6.162], [8.467, 3.103, 11.124], [4.511, 8.769, 7.704], [3.616, 6.564, 10.116], [7.072, 8.589, 8.011], [4.584, 9.181, 6.11], [9.072, 0.64, 10.738], [2.817, 0.41, 11.983], [1.116, 0.447, 8.46], [4.645, 2.188, 12.435], [8.209, 4.13, 6.852], [3.106, 8.949, 5.432], [9.182, 7.004, 13.164], [2.926, 7.34, 17.81], [5.627, 8.97, 10.215], [5.752, 10.304, 12.518], [8.014, 2.541, 7.084], [8.266, 6.064, 8.752], [8.391, 8.16, 12.324], [0.682, 6.831, 7.627], [0.907, 7.991, 6.549], [0.462, 10.117, 12.373], [5.649, 8.844, 11.838], [1.533, 2.036, 8.445], [9.541, 0.326, 12.28], [8.243, 2.182, 8.656], [1.567, 4.996, 10.41], [2.145, 10.183, 7.467], [6.48, 2.259, 6.676], [1.707, 9.88, 11.403], [10.131, 0.107, 7.897], [10.202, 5.732, 6.971], [7.053, 2.14, 13.188], [7.892, 6.78, 6.258], [8.597, 5.654, 7.202], [3.987, 2.076, 7.485], [8.492, 9.428, 6.02], [9.427, 5.634, 10.993], [1.818, 4.704, 12.002], [2.025, 8.294, 11.404], [6.566, 1.465, 10.684], [5.31, 1.259, 7.117], [0.48, 10.253, 5.461], [3.527, 1.976, 10.097], [3.064, 2.584, 8.684], [1.31, 10.334, 9.918], [4.356, 8.026, 12.292], [2.675, 5.5, 9.318], [3.207, 7.188, 11.578], [9.533, 5.513, 12.605], [3.97, 5.763, 16.129], [4.951, 8.818, 20.678], [1.56, 9.743, 24.396], [0.55, 2.512, 17.313], [4.453, 5.897, 18.208], [7.905, 8.528, 15.866], [8.558, 9.743, 24.395], [1.239, 2.172, 22.089], [1.651, 7.258, 22.102], [3.31, 9.417, 26.209], [3.651, 10.872, 22.613], [3.348, 5.822, 22.538], [2.35, 8.799, 20.231], [1.555, 1.77, 24.195], [-0.233, 4.839, 20.855], [7.952, 4.193, 20.779], [5.558, 1.998, 17.986], [5.059, 4.491, 24.395], [9.074, 6.784, 20.366], [8.56, 4.495, 24.398], [6.672, 9.998, 20.789], [7.006, 1.585, 20.479], [3.308, 1.724, 26.149], [-0.192, 6.976, 26.159], [3.31, 10.856, 24.678], [4.55, 0.636, 20.386], [6.809, 6.975, 26.154], [1.56, 4.495, 24.393], [-0.247, 0.715, 22.616], [6.876, 3.22, 22.614], [9.999, 3.356, 22.299], [5.16, 2.065, 22.037], [-0.189, 4.165, 26.208], [5.167, 3.565, 20.634], [5.058, 8.27, 25.785], [-0.192, 10.858, 24.679], [8.843, 7.781, 22.14], [6.807, 4.165, 26.21], [6.847, 8.204, 22.057], [-0.192, 9.418, 26.208], [8.556, 1.771, 24.198], [8.292, 2.766, 17.996], [5.071, 7.133, 21.983], [0.201, 8.633, 21.905], [-0.235, 6.1, 22.548], [6.628, 3.316, 19.207], [8.578, 1.881, 21.961], [8.558, 8.271, 25.785], [8.56, 7.022, 24.201], [3.31, 6.975, 26.157], [5.058, 3.019, 25.784], [5.056, 1.77, 24.198], [-0.192, 1.725, 26.151], [3.195, 4.522, 20.732], [6.807, 9.416, 26.209], [7.28, 5.931, 15.66], [5.056, 7.018, 24.201], [3.246, 2.87, 22.133], [8.559, 3.02, 25.784], [1.558, 8.272, 25.788], [0.974, 8.526, 16.496], [6.669, 0.535, 22.58], [-0.191, 5.61, 24.686], [5.06, 9.741, 24.392], [3.31, 5.608, 24.683], [6.809, 1.724, 26.155], [-0.003, 10.156, 20.291], [6.809, 5.607, 24.683], [1.557, 7.022, 24.204], [1.559, 3.02, 25.78], [6.81, 10.858, 24.681], [3.308, 4.166, 26.208], [9.781, 1.514, 20.346], [6.694, 9.967, 18.672], [3.072, 8.116, 14.931], [3.401, 9.882, 21.1], [9.765, 10.68, 16.228], [9.545, 4.37, 16.061], [5.57, 10.786, 17.563], [7.132, 4.382, 21.911], [6.087, 10.607, 15.992], [3.368, 8.425, 22.426], [9.22, 7.476, 19.151], [2.651, 6.958, 16.072], [1.343, 3.557, 20.634], [1.501, 5.995, 20.622], [0.793, 10.214, 16.76], [6.216, 4.94, 18.251], [9.861, 8.616, 19.029], [8.59, 9.626, 21.05], [4.523, 6.252, 20.281], [1.274, 6.099, 15.646], [9.555, 1.744, 13.091], [0.98, 10.575, 18.502], [1.97, 11.006, 15.866], [3.316, 4.456, 18.774], [7.385, 7.203, 16.726], [6.72, 5.603, 22.399], [10.123, 4.733, 18.782], [8.567, 6.854, 18.065], [9.778, 3.575, 17.504], [4.037, 10.134, 17.698], [1.833, 0.514, 21.014], [5.823, 7.572, 17.394]]}, "run_times": ["melt and quench of 2 cells with the learned potential PET-MAD, 64 runs (176 atoms): 3,810 to 7,221 s each on 4 vCPUs (AMD EPYC).", "r²SCAN relaxation, 127 runs (176 atoms): 197 to 989 s each on 16 vCPUs (AMD EPYC, Intel Xeon).", "HSE06 single point, 3 runs (176 atoms): 1,290 to 1,454 s each on 16 vCPUs (AMD EPYC, Intel Xeon)."]}